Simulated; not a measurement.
{"formula": "HgCdS2", "space_group": "R3m", "property": "dielectric response", "method": {"name": "r²SCAN perturbation theory for the field, and r²SCAN+rVV10 finite displacements for the vibrations, at 0 K", "program": "dft", "known_error": "In our tests against measurements, in r²SCAN, electronic permittivities of main-group and closed-shell compounds were typically 4% too high (65 crystals), and static ones under 20 were 4% off (85, mostly measured at room temperature)."}, "notes": ["In our tests on crystals that have gaps under 1.5 eV and no Pb or Bi, the electronic permittivity was up to 40% off.", "The indices and the reflectance, at normal incidence, hold well below the gap and above the vibrations, and the polarisability is by Clausius and Mossotti's relation. A single permittivity is a mean over directions, and the single index and the reflectance follow from the mean electronic permittivity. The principal indices are listed lowest first, and the birefringence is their spread.", "Tensors have x along a and y in the plane of a and b, and a Born tensor is that of the atom at its site's listed position, with a row for each direction of the field. An element's sites are numbered in the structure's order.", "The listed frequencies are harmonic, at Γ and transverse, with each degenerate set given once. Stability away from Γ wasn't calculated.", "The static permittivity is for a cell that keeps its shape, so it leaves out any part from a piezoelectric strain.", "The values leave out spin–orbit coupling."], "caution": "Some of these results are doubtful; see the notes after them.", "values": {"static_permittivity": 14.6, "electronic_permittivity": 7.61, "ionic_permittivity": 7.01, "refractive_index": 2.76, "principal_refractive_indices": [2.707, 2.783, 2.783], "birefringence": 0.076, "reflectance_below_the_gap": 0.219, "electronic_polarisability_Å3_per_formula_unit": 16.6, "static_permittivity_tensor": [[15.4, 0, 0], [0, 15.4, 0], [0, 0, 13.0]], "electronic_permittivity_tensor": [[7.75, 0, 0], [0, 7.75, 0], [0, 0, 7.33]], "born_charges_e": [{"site": "Hg", "mean": 2.74, "tensor": [[2.86, 0, 0], [0, 2.86, 0], [0, 0, 2.52]]}, {"site": "Cd", "mean": 2.27, "tensor": [[2.19, 0, 0], [0, 2.19, 0], [0, 0, 2.43]]}, {"site": "S1", "mean": -2.34, "tensor": [[-2.26, 0, 0], [0, -2.26, 0], [0, 0, -2.51]]}, {"site": "S2", "mean": -2.67, "tensor": [[-2.79, 0, 0], [0, -2.79, 0], [0, 0, -2.44]]}], "infrared_active_frequencies_cm-1": [26, 109, 191, 205, 249, 296], "permittivity_that_each_adds": [1.1, 0.14, 3.61, 1.75, 0.4, 0.0], "other_optical_frequencies_cm-1": [], "highest_polar_longitudinal_frequency_cm-1": 297}, "structure": {"cell": {"a": 4.156, "c": 20.303}, "sites": [["Hg", "3a", 0, 0, 0], ["Cd", "3a", 0, 0, 0.4991], ["S", "3a", 0, 0, 0.1258], ["S", "3a", 0, 0, 0.624]], "relaxed_in": "r²SCAN+rVV10", "starting_structure": "a calculated one from the Alexandria database"}, "ground_state": {"method": "r²SCAN+rVV10", "program": "dft", "energy_above_hull_meV_per_atom": 25, "magnetic_order": "none"}, "notes_on_the_results": {"notes": ["The least direct gap is only 0.49 eV in r²SCAN+rVV10, whose gaps are usually too narrow, so the electronic permittivity and the figures that grow with it may be too large. In our tests r²SCAN's ε∞ was 7% above measurement in GaAs, but 29% in Cu₂O, whose band edge has d states.", "Of the 7.01 that the ions add to the mean permittivity, 3.61 comes from the vibration at 191 cm⁻¹ (kinetic energy 87% S), 1.75 from that at 205 cm⁻¹ (78% S and 19% Cd) and 1.10 from that at 26 cm⁻¹ (49% Cd, 37% Hg and 14% S). The polar vibrations' mean frequency, weighted by what each adds and taken over inverse squares, is 63 cm⁻¹.", "The lowest optical vibration's kinetic energy is 49% Cd, 37% Hg and 14% S, and the highest one's 97% S.", "The remaining notes are on the crystal's structure and ground state.", "In r²SCAN+rVV10, a gap as narrow as this crystal's is often half the real one, or less."]}, "run_times": {"this_property": ["r²SCAN+rVV10 finite-difference Γ-point phonons with their ground state (4 atoms, 392 k-points): 17 s on 16 vCPUs (Intel Xeon).", "r²SCAN DFPT permittivity and Born charges with their ground state (4 atoms, 392 k-points, further k-points of its own for the field's response): 17 s on 16 vCPUs (Intel Xeon).", "Together these used 9.1 vCPU-minutes."]}}